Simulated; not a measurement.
{"formula": "LiHg2CdF8", "space_group": "P-1", "property": "magnetic ground state among collinear orders", "method": {"name": "r²SCAN", "program": "dft", "known_error": "On oxides and halides that come out as metals without a U in our tests, it told rightly whether a magnet has a net moment or is an antiferromagnet in 25 of 44, and gave moments to 32 of 38 that have no magnetic order. Its competing phases and elements may have used any of our builds. Put on one zero, their energies agreed within 0.13 meV per atom in nine of ten, but about one magnetic run in fifty ended in another state."}, "notes": ["The moments are spins alone, and a site's is that within a sphere whose radius is about 0.4 of its atom's shortest bond.", "A label such as F1 counts that element's sites, in the structure's order.", "The values with spin–orbit coupling rest on a further run, with no atom moved and the spins started along c. All the others leave it out.", "Without a U, r²SCAN can turn an insulating oxide or halide with moments into a metal.", "r²SCAN can give a metal moments that are too large, or that the real one lacks, and can choose the wrong order."], "caution": "Some of these results are doubtful; see the notes after them.", "structure": {"cell": {"a": 3.84, "b": 5.306, "c": 7.804, "alpha": 90.56, "beta": 90.59, "gamma": 93.9}, "sites": [["Li", "1a", 0, 0, 0], ["Hg", "2i", 0.4902, 0.4667, 0.2331], ["Cd", "1b", 0, 0, 0.5], ["F", "2i", 0.0302, 0.189, 0.215], ["F", "2i", 0.0315, 0.3097, 0.6992], ["F", "2i", 0.4738, 0.7589, 0.043], ["F", "2i", 0.4716, 0.7618, 0.5377]], "relaxed_in": "r²SCAN", "starting_structure": "a calculated one from the Alexandria database"}, "values": {"magnetic_order": "ferromagnetic", "kind_of_order_is_decided_in_this_method": false, "net_moment_μB_per_formula_unit": 1.0, "magnetisation_T": 0.073, "site_moments_μB": {"Hg": 0.16, "F1": 0.06, "F2": 0.1, "F3": 0.11, "F4": 0.08}, "spin_polarisation_at_fermi_level_percent": -100, "whole_band_gap_of_the_insulating_spin_eV": 2.86, "with_spin_orbit": {"sizes_of_spin_moments_μB": {"Hg": 0.15}, "net_spin_moment_μB_per_formula_unit": 0.96}, "without_it_on_the_same_k_points": {"sizes_of_spin_moments_μB": {"Hg": 0.16}, "net_spin_moment_μB_per_formula_unit": 1.0}, "list_of_orders": [{"order": "parallel spins", "energy_meV_per_magnetic_atom": 0}, {"order": "spins opposed in none of the Hg–Hg pairs at 3.66 Å and all at 3.84 Å", "energy_meV_per_magnetic_atom": 2.7}, {"order": "spins opposed in all of the Hg–Hg pairs at 3.66 Å and none at 3.84 Å", "energy_meV_per_magnetic_atom": 3.7}, {"order": "no moments", "energy_meV_per_magnetic_atom": 41}]}, "ground_state": {"method": "r²SCAN", "program": "dft", "energy_above_hull_meV_per_atom": 55}, "notes_on_the_results": {"notes": ["By their coarse meshes of k-points, the list's energies can be several meV off.", "The polarisation is averaged over about 0.1 eV, and is negative since it favours the minority spin.", "The magnetic order is undecided, since the lowest states are too close to rank with confidence. One of them has opposed spins and no net moment, and the values are for another.", "No state is clearly lower than this one, of those found from 17 collinear starts. The list's distances and energies, per Hg, are from rougher runs with fewer k-points, on the structure relaxed from parallel spins. With the full k-points, and relaxed only where that promised a gain, the best other state lies 2.6 meV per Hg higher. One rougher run, whose opposed spins are slight within the atomic spheres, ended 3.6 meV per Hg above parallel spins, and isn't counted among the other states.", "The ground state's Fermi level lies about 0.3 eV below a gap of about 2.3 eV, with 1 hole between them for every 12 atoms. It is a half-metal, with its gap in the majority spin."]}}